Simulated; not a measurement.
{"formula": "Sc2CoZn", "space_group": "P4/mmm", "property": "magnetic ground state among collinear orders", "method": {"name": "r²SCAN", "program": "dft", "known_error": "On metals of V to Ni other than oxides and halides in our tests, it told rightly whether a magnet has a net moment or is an antiferromagnet in 82 of 96, made strong magnets' net moments 14% too large on average, and gave moments to 13 of 22 that have no magnetic order. Its competing phases and elements may have used one too. Put on one zero, their energies agreed within 0.13 meV per atom in nine of ten, but about one magnetic run in fifty ended in another state."}, "notes": ["The moments are spins alone, and a site's is that within a sphere whose radius is about 0.4 of its atom's shortest bond.", "Plain r²SCAN's moments in the antiferromagnetic metals that we tested were about right where the measured ones are large, but 1 to 2 μB too high where those are about 2 μB or less. Plain r²SCAN also gives moments, small or large, to many metals that have no magnetic order."], "caution": "Some of these results are doubtful; see the notes after them.", "values": {"magnetic_order": "antiferromagnetic", "kind_of_order_is_decided_in_this_method": true, "net_moment_μB_per_formula_unit": 0.0, "site_moments_μB": {"Sc": [0.16, -0.16], "Co": [1.38, -1.38]}, "list_of_orders": [{"order": "the ground state's order (spins opposed in none of the Co–Co pairs at 3.23 Å, none at 4.57 Å and all at 6.58 Å)", "energy_meV_per_magnetic_atom": -8.4}, {"order": "parallel spins", "energy_meV_per_magnetic_atom": 0}, {"order": "spins opposed in none of the Co–Co pairs at 3.23 Å, none at 4.57 Å and half at 6.58 Å", "energy_meV_per_magnetic_atom": 0.7}, {"order": "spins opposed in half of the Co–Co pairs at 3.23 Å, all at 4.57 Å and all at 6.58 Å", "energy_meV_per_magnetic_atom": 93}, {"order": "spins opposed in all of the Co–Co pairs at 3.23 Å, none at 4.57 Å and all at 6.58 Å", "energy_meV_per_magnetic_atom": 176}]}, "structure": {"cell": {"a": 3.206, "c": 6.665}, "sites": [["Sc", "2g", 0, 0, 0.2292], ["Co", "1c", 0.5, 0.5, 0], ["Zn", "1d", 0.5, 0.5, 0.5]], "relaxed_in": "r²SCAN", "starting_structure": "a calculated one, made by putting other elements into a structure from the Materials Project or the Crystallography Open Database and relaxing it with the learned potential PET-OMat"}, "ground_state": {"method": "r²SCAN", "program": "dft", "energy_above_hull_meV_per_atom": 0}, "notes_on_the_results": {"notes": ["By their coarse meshes of k-points, the list's energies can be several meV off.", "Spins are parallel out to 6.41 Å, and opposed in all of the Co–Co pairs at 6.67 Å and in none at 7.17 Å. The spins form alternating (001) layers, 6.7 Å apart.", "This is the lowest state found from nine collinear starts. The list's distances and energies, per Co, are from rougher runs with fewer k-points, on the structure relaxed from parallel spins. With the two compared states relaxed and with the full k-points, this state lies 12.0 meV per Co below parallel spins. The list leaves out further states, from +120 up."]}}